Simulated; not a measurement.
{"property": "binding of a point defect to a dislocation", "host": "Si", "host_structure": "diamond-cubic", "dislocation": "perfect screw dislocation", "burgers_vector": "1/2⟨110⟩, 3.85 Å long", "line": "⟨110⟩", "form": "glide set, reconstructed with a double period, which in r²SCAN lies 0.08 eV/Å above the lowest form found", "defect": "Ge in place of Si", "series": ["Substitutes for Si, and its vacancy, at the perfect screw dislocation (glide set) in Si, by defect", "Ge in place of Si at the dislocations of Si, by dislocation", "Substitutional Ge at the perfect screw dislocation (glide set) in diamond-cubic elements, by host"], "definition": "The defect's energy in the perfect crystal less that at its best place found at the core, each over the same cell without it, so that a positive value means attraction. The defect is defined by the atoms added and removed, and may take any shape. The main value has the Fermi level at the middle of each method's own gap, and on each side the charge that HSE06 makes stable there, among those found. The cores' own bands keep their filling.", "cell": "A periodic cell of 576 atoms, 15.4 Å long along the line, has two straight dislocations of opposite sign. Each lies 19 Å from the nearest other, and the cell was strained to cancel its mean stress, except along the line. They were begun undissociated, and the cell is too small for widely split partials. One dislocation takes the defect.", "method": "Plane-wave PAW DFT in our DFT code, at 0 K, with no vibrations or spin–orbit coupling. Every run has a cutoff of 330 eV (the middle of its fade, and below the program's default for many elements) and Gaussian smearing of 0.01 eV. r²SCAN relaxed the structures, at its own lattice. The values in HSE06 and a dielectric-dependent r²SCAN hybrid (8.5% exact exchange, which is 1/ε∞ in r²SCAN) are single points on those. Each supercell's energy follows our DFT code's search for lower electronic states, magnetic ones included. The reference is a perfect supercell of 576 atoms with the same length along the line. Forces are under 0.02 eV/Å, at the k-point (¼, ¼, ¼). Charged cells have Kumagai and Oba's correction, with r²SCAN's static permittivity (a mean of 11.7), and the two cells are aligned by the potential at the atoms farthest from the cores. A charge counts only where our own test finds its carriers bound to the defect, and not spread through the cell or along a core. A carrier that only a hybrid's own relaxation would trap is missed.", "search": "At the core the learned potential PET-MAD made 63 relaxations, from unlike sites and from random leaps. At each charge of the main search another learned potential relaxed 41 starts. DFT relaxed 12 structures: the lowest of those and some sites picked for their strain or bonding, and at other charges its own lowest and some with a bond opened. The perfect crystal was searched likewise, with 3 in DFT.", "known_errors": "This kind of calculation missed its small check against measurements. In Si, r²SCAN binds neutral O 44% and neutral B 90% more strongly than measured, and neutral Au 53% more weakly, though measurements average over sites. A weaker check of sites, mostly against images of nitride alloys, passed with 9 of 10: in eight cases in GaN, AlN and diamond (four from one experiment) r²SCAN puts the solute on the observed side of the core, as its size alone would, and in GaN it picks the dislocation that gathers more Al, but not the one that gathers more Mg. Binding energies in other hosts, and the charge levels, are unchecked. In 15 repeats, a cell with 1.8 times the atoms changed r²SCAN's binding by 0.025 eV (3%) on average, and by up to 0.08 eV (20%) for a charged dopant in GaAs. In 5, a longer line changed it by 0.016 eV (1%) on average. In 29 random cases, two searches from different seeds, one twice as wide and neither with exchanges of atoms, gave main values within 0.05 eV in 25. For a vacancy and an interstitial in SiC they differed by 0.6 and 0.7 eV (19 and 66%). In 6 cases the energy at some charge differed by over 0.1 eV, so the other charges and the levels are less sure. On 67 bindings in 14 semiconductors, r²SCAN in VASP differed by 0.024 eV (2%) on average, and at most by 0.18 eV (43%), for Cu in InP. That leaves out five in which VASP ended in another spin state, and those in which it gave no value. In 58 tests of r²SCAN, PBEsol and RPBE on small cells, these settings gave forces within 0.5% of those at 600 eV with the default cores.", "charge": {"at_the_core": 0, "in_the_perfect_crystal": 0}, "binding_energy_eV": {"r²SCAN": 0.06, "HSE06": 0.06, "dielectric-dependent r²SCAN hybrid": 0.06}, "agreement": "All find attraction. They span 0.00 eV, or 0% of their mean size.", "by_charge": {"+2": {"r²SCAN at the core": "leaves holes in a band", "r²SCAN in the perfect crystal": "leaves holes in a band"}, "0": {"r²SCAN at the core": "4 Si at 2.40–2.46 Å, 0.0 μB", "r²SCAN in the perfect crystal": "4 Si at 2.39 Å, 0.0 μB", "binding_eV": {"r²SCAN": 0.06, "HSE06": 0.06}}, "−2": {"r²SCAN at the core": "leaves electrons in a band", "r²SCAN in the perfect crystal": "leaves electrons in a band"}}, "charge_levels": {"about": "Transitions between the charges that count, in eV above the perfect crystal's valence edge, so with no shallow, hydrogen-like ones. HSE06 has only the charges that r²SCAN makes stable in or near its gap, at the core or in the crystal. The core's are given only within the window in which the clean core stays neutral, as judged by the clean array's bands and by opening a bond to trap two carriers.", "r²SCAN": {"crystal's_gap": 0.77, "in_the_perfect_crystal": "none found", "window": [0.21, 0.57], "at_the_core": "none found", "binding_eV_with_the_Fermi_level_at_the_window's_ends": [0.06, 0.06]}, "HSE06": {"crystal's_gap": 1.15, "in_the_perfect_crystal": "none found", "window": [0.22, 0.95], "at_the_core": "none found", "binding_eV_with_the_Fermi_level_at_the_window's_ends": [0.06, 0.06]}}, "by_place": {"about": "r²SCAN's binding at each unlike place that it relaxed, with the charge 0 there and in the perfect crystal.", "columns": ["x from the core's middle (Å)", "y", "the clean site's volume (% over the crystal's)", "nearest atoms", "binding (eV)"], "rows": [[-2.8, -0.3, 4.8, "4 Si at 2.40–2.46 Å", 0.06], [0.7, -2.8, 4.9, "4 Si at 2.40–2.45 Å", 0.06], [0.8, -0.6, 4.7, "4 Si at 2.36–2.56 Å", 0.05], [2.7, 2.7, 2.0, "4 Si at 2.35–2.52 Å", 0.04], [-9.4, -9.8, 0.1, "4 Si at 2.39–2.40 Å", 0.0, "between the dislocations"], [-4.1, 0.4, -3.7, "4 Si at 2.35–2.43 Å", -0.03]]}, "structures_in_r²SCAN": {"about": "Of the main states. Atoms are given in Å from the guest, with z along the line, and at the core y normal to {111}. The crystal's nearest neighbours are 2.36 Å apart. A Löwdin charge depends on its basis, and suits only a comparison of the two places.", "clean_core": {"period_ang": 7.7, "in_7.70_ang_of_line": {"rings_of_3_4_5_or_7_atoms": {"5": 4, "7": 8}, "atoms_without_their_four_usual_neighbours": {}}, "shortest_and_longest_bonds_ang": {"Si–Si": [2.29, 2.52]}, "least_and_greatest_bond_angle_deg": [92, 126]}, "at_the_core": {"ang_from_the_core's_middle": 2.8, "clean_site's_Voronoi_volume_percent_over_the_crystal's": 4.8, "clean_site's_neighbours": {"Si": 4}, "electron's_potential_energy_at_the_clean_site_over_the_far_atoms'_eV": -0.12, "nearest_atoms": "4 Si at 2.40–2.46 Å", "ang_off_its_site": 0.01, "host_atoms_that_moved_over_0.3_bonds": 0, "Lowdin_charge_e": -0.09, "moment_added_to_the_cell_muB": 0.0, "atoms": ["Ge 0.00 0.00 0.00", "Si -1.10 0.79 1.97", "Si -1.29 0.79 -1.90", "Si 2.07 0.91 -0.93", "Si 0.08 -2.36 0.66", "Si 1.27 -3.16 -1.13", "Si 3.61 -0.21 0.42", "Si -0.10 -0.03 -3.71", "Si -1.20 3.13 1.67", "Si -2.14 -3.16 0.53", "Si -3.44 -0.04 -1.80", "Si -3.32 -0.03 2.05", "Si 2.14 3.21 -0.64", "Si 0.09 -2.36 -3.17", "Si -0.11 -0.03 4.00", "Si -1.21 3.14 -2.19", "Si 2.02 0.87 -3.44", "Si 1.04 3.85 1.41"]}, "in_the_perfect_crystal": {"nearest_atoms": "4 Si at 2.39 Å", "ang_off_its_site": 0.0, "host_atoms_that_moved_over_0.3_bonds": 0, "Lowdin_charge_e": -0.08, "moment_added_to_the_cell_muB": 0.0, "relaxation_volume_from_the_cell's_pressure_ang3": 2.2, "atoms": ["Ge 0.00 0.00 0.00", "Si 1.13 -0.80 1.95", "Si 1.13 -0.80 -1.95", "Si 0.00 2.39 0.00", "Si -2.26 -0.80 0.00", "Si 0.00 0.00 3.86", "Si 0.00 0.00 -3.86", "Si -3.34 0.00 -1.93", "Si -3.34 0.00 1.93", "Si 1.11 -3.15 1.93", "Si 1.11 -3.15 -1.93", "Si 3.34 0.00 1.93", "Si 3.34 0.00 -1.93", "Si 2.23 3.15 0.00", "Si -1.11 3.15 -1.93", "Si -2.23 -3.15 0.00", "Si -1.11 3.15 1.93"]}}, "run_times": ["r²SCAN relaxation of the host alone in the dipole's cell, with a search for lower electronic states, in our DFT code (576 atoms): 301 s on 32 vCPUs (AMD EPYC).", "a search of a defect's sites and shapes, with the learned potential PET-MAD, 2 runs (576 atoms): 204 to 218 s each on 16 vCPUs (AMD EPYC).", "r²SCAN relaxation of the defect in the dipole's cell, with a search for lower electronic states, in our DFT code, 12 runs (576 atoms): 26 to 47 s each on one H100.", "relaxations with a learned potential, and not DFT, 6 runs (576 atoms): 3 to 6 s each on one shared H100.", "HSE06 single point of the defect in the dipole's cell, with a search for lower electronic states, in our DFT code (576 atoms): 47 s on one H100.", "HSE06 single point of the host alone in the dipole's cell, with a search for lower electronic states, in our DFT code (576 atoms): 44 s on one H200.", "r²SCAN relaxation of carriers that the clean core traps, in the dipole's cell, with a search for lower electronic states, in our DFT code, 2 runs (576 atoms): 362 to 719 s each on 32 vCPUs (AMD EPYC).", "dielectric-dependent r²SCAN hybrid single point of the defect in the dipole's cell, with a search for lower electronic states, in our DFT code (576 atoms): 60 s on one H100.", "dielectric-dependent r²SCAN hybrid single point of the host alone in the dipole's cell, with a search for lower electronic states, in our DFT code (576 atoms): 59 s on one H200.", "r²SCAN relaxation of the host alone in the perfect supercell, with a search for lower electronic states, in our DFT code (576 atoms): 321 s on 32 vCPUs (AMD EPYC).", "r²SCAN relaxation of the defect in the perfect supercell, with a search for lower electronic states, in our DFT code, 3 runs (576 atoms): 422 to 537 s each on 32 vCPUs (AMD EPYC).", "HSE06 single point of the defect in the perfect supercell, with a search for lower electronic states, in our DFT code (576 atoms): 42 s on one H200.", "HSE06 single point of the host alone in the perfect supercell, with a search for lower electronic states, in our DFT code (576 atoms): 47 s on one H100.", "dielectric-dependent r²SCAN hybrid single point of the defect in the perfect supercell, with a search for lower electronic states, in our DFT code (576 atoms): 61 s on one H200.", "dielectric-dependent r²SCAN hybrid single point of the host alone in the perfect supercell, with a search for lower electronic states, in our DFT code (576 atoms): 56 s on one H200."]}